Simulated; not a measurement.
{"formula": "Rb2MnSnO4", "space_group": "I-4", "property": "Mössbauer parameters", "of": {"nucleus": "119Sn"}, "method": {"name": "r²SCAN", "program": "dft", "known_error": "In our tests its isomer shifts missed 27 measured ones by 0.12 mm/s on average, and its splittings were typically a quarter off, and too large for tin(II)."}, "notes": ["The parameters are for atoms at rest. Velocities are for the γ ray of 23.87 keV. They are calculated without the U, on the structure and in the magnetic order that r²SCAN+U gave. The splitting has the sign of eQVzz, for the excited level's tabulated quadrupole moment Q of −132 mb (Stone, IAEA, INDC(NDS)-0833, 2021).", "The hyperfine field rests on the calculated magnetic order, leaves out its orbital and dipolar parts, and isn't given as a value. At Sb in Pd₂MnSb it was 15% too large (Phys. Rev. C 13, OSTI 7362589).", "The isomer shift is against CaSnO₃ or SnO₂, from the density at the nucleus by a straight line that is fitted to the measured shifts of 27 sites. How well it ranks similar crystals hasn't been tested.", "Spin–orbit coupling is left out, which can move the gradients at and beside Sn. In our tests it moved some heavy elements' by next to nothing, and Bi's in Bi₂Se₃ by over half.", "The gradients are those of the magnetic state, whose order, uneven filling of the orbitals or slight distortion can give a site a gradient or an asymmetry that the structure's symmetry forbids.", "The remaining notes are on the crystal's structure and ground state.", "In our tests on oxides of divalent Mn or Ni, the gap in r²SCAN with a U was mostly too narrow, by up to 1.8 eV.", "r²SCAN+U can choose the wrong magnetic order, or give one to a crystal that really has none."], "caution": "The crystal's structure or ground state is in some doubt; see the notes after the results.", "values": {"sites": {"Sn": {"isomer_shift_mm_per_s": 0.63, "quadrupole_splitting_mm_per_s": -0.4, "Vzz_1e21_V_per_m2": 4.8, "asymmetry": 0.01, "Vzz_axis": "along c", "contact_hyperfine_field_T": null}}}, "structure": {"cell": {"a": 6.108, "c": 7.983}, "sites": [["Rb", "2a", 0, 0, 0], ["Rb", "2c", 0, 0.5, 0.25], ["Mn", "2b", 0, 0, 0.5], ["Sn", "2d", 0, 0.5, 0.75], ["O", "8g", 0.1352, 0.2627, 0.6202]], "relaxed_in": "r²SCAN+U (U = 1.7 eV on Mn)", "starting_structure": "a calculated one from the Alexandria database"}, "ground_state": {"method": "r²SCAN+U", "program": "dft", "energy_above_hull_meV_per_atom": 30, "magnetic_order": "antiferromagnetic", "kind_of_order_is_decided_in_this_method": false}, "notes_on_the_results": {"notes": ["At Sn the calculation gives a contact hyperfine field of zero.", "By Löwdin's projections, Sn's valence shell holds 0.90 s and 1.59 p electrons, of which the p orbital along the axis of Vzz holds 0.54 electrons, and the two across it 0.53 each on average. These counts move charge from anions to cations, so they compare only between sites with like neighbours, and to about 0.03 electron. In our tests an imbalance of under 0.2 electron followed the gradient poorly. In a few test crystals an s electron was worth about +3.6 mm/s of shift, and a p electron −0.4.", "The remaining notes are on the crystal's structure and ground state.", "The magnetic order is undecided, since the lowest states are too close to rank with confidence.", "The gap depends on the order: in r²SCAN+U and on the same k-points, another state, with a net moment of 5.0 μB per formula unit, has a gap that is 0.31 eV narrower."]}, "run_times": {"this_property": ["r²SCAN single point (16 atoms, 32 k-points, spin-polarised): 22 s on 4 vCPUs (Intel Xeon).", "r²SCAN single point (16 atoms, 147 k-points, spin-polarised): 11 s on 16 vCPUs (AMD EPYC).", "r²SCAN single point with electric field gradients (16 atoms, 147 k-points, spin-polarised): 18 s on 16 vCPUs (AMD EPYC).", "r²SCAN single point (16 atoms, 147 k-points, spin-polarised): 76 s on 16 vCPUs (Intel Xeon).", "Together these used 29 vCPU-minutes."]}}